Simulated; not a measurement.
{"formula": "ScHfFeCo", "space_group": "P4mm", "property": "magnetic moments under pressure", "method": {"name": "r²SCAN, from cells of slightly less and more volume with the shape and atoms relaxed, at 0 K", "program": "dft", "known_error": "In our tests of r²SCAN on three strongly magnetic metals, the net moment's fall with pressure was within 12% of the measured one in two of them, but three times too small in YFe₂, and in 29 crystals whose d ln m/d ln V was 1 or more, another meta-GGA found no magnetic order in half, and typically differed by a factor of two in the rest."}, "notes": ["The values leave out spin–orbit coupling.", "The remaining notes are on the crystal's structure and ground state.", "r²SCAN puts the magnetic metals Cr, Fe and Co too low in energy beside many of their compounds, so one that has been made can seem unstable, most of all where that element is among its competing phases.", "r²SCAN can give a metal moments that are too large, or that the real one lacks, and can choose the wrong order."], "caution": "Some of these results are doubtful; see the notes after them.", "structure": {"cell": {"a": 3.14, "c": 6.232}, "sites": [["Sc", "1a", 0, 0, 0], ["Hf", "1a", 0, 0, 0.4929], ["Fe", "1b", 0.5, 0.5, 0.2565], ["Co", "1b", 0.5, 0.5, 0.74]], "relaxed_in": "r²SCAN", "starting_structure": "a calculated one from the Alexandria database"}, "values": {"log_moment_slope_with_log_volume": null, "hydrostatic_bulk_modulus_GPa": 124}, "ground_state": {"method": "r²SCAN", "program": "dft", "energy_above_hull_meV_per_atom": 93, "magnetic_order": "ferrimagnetic", "kind_of_order_is_decided_in_this_method": false}, "notes_on_the_results": {"notes": ["With 2% less and more volume (steps of 0.02 in ln V), and the shape and atoms relaxed, in the same magnetic order, the pressure changes by +2.70 and −2.24 GPa, which is a bulk modulus of 124 GPa. Each 1% of volume changes a by 0.34% and c by 0.33%.", "The integral of the spin density's size, which is 0.58 μB per atom, changes by −8.20% when squeezed and by +13.76% when stretched. Those make no single slope, as where the spin state changes. The squeezed side alone gives a d ln m/d ln V of 4.10 and the stretched side 6.88, and neither counts as a result."]}, "run_times": {"this_property": ["r²SCAN relaxation in a fixed cell, 5 runs (4 atoms, 3,388 k-points, spin-polarised): from 32 s (1 step) to 50 s (4 steps) on 16 vCPUs (AMD EPYC), summing to 3.3 min."]}}